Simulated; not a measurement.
{"formula": "Ag3(AsF6)I2", "space_group": "C2/m", "property": "relaxed structure and formation energy", "method": {"name": "r²SCAN+rVV10", "program": "dft", "known_error": "On layered crystals in our tests, it missed measured formation enthalpies by 0.08 eV per atom and volumes by 1.9% on average; but in 131 F-rich crystals, r²SCAN+rVV10, mostly without a U, made every volume smaller than the measured one, by 6% on average. Its competing phases and elements may have used any of our builds. Put on one zero, their energies agreed within 0.13 meV per atom in nine of ten, but about one magnetic run in fifty ended in another state."}, "notes": ["A learned potential took the relaxation's first steps, and DFT finished it. No distortion of lower symmetry was looked for, except any that an order of spins or orbitals brings, so the crystal may be unstable against one.", "The values with spin–orbit coupling rest on a further run, with no atom moved. All the others leave it out.", "The hull is built from a list of measured and predicted phases of these elements, in the same method. Most of those were relaxed by a learned potential and then loosely by DFT, which in a few left the potential's cell as it was.", "In our tests the cohesive energies of 22 transition metals missed by 0.4 eV per atom on average, and a compound carries its elements' errors in proportion.", "A label such as Ag1 counts that element's sites, in the structure's order.", "Our list of phases has no other structure of this formula, so none was compared.", "r²SCAN+rVV10 puts Cu's and Ag's filled d levels too high, so such a compound's gap is typically 1 to 2 eV too narrow, and can close."], "structure": {"cell": {"a": 13.788, "b": 7.182, "c": 4.653, "beta": 91.01}, "sites": [["Ag", "2a", 0, 0, 0], ["Ag", "4f", 0.25, 0.25, 0.5], ["As", "2d", 0, 0.5, 0.5], ["I", "4i", 0.1911, 0, 0.0973], ["F", "4i", 0.3991, 0, 0.7198], ["F", "8j", 0.0548, 0.3272, 0.7109]], "relaxed_in": "r²SCAN+rVV10", "before_relaxation": {"source": "a calculated one from the Alexandria database", "space_group": "C2/m", "cell": {"a": 14.334, "b": 7.354, "c": 5.074, "beta": 97.59}, "sites": [["Ag", "2a", 0, 0, 0], ["Ag", "4f", 0.25, 0.25, 0.5], ["As", "2d", 0, 0.5, 0.5], ["I", "4i", 0.1898, 0, 0.1222], ["F", "4i", 0.4038, 0, 0.6892], ["F", "8j", 0.0572, 0.3279, 0.709]]}}, "values": {"formation_energy_eV_per_atom": -1.501, "energy_above_hull_meV_per_atom": 0, "cohesive_energy_eV_per_atom": 3.23, "band_gap_eV": 2.06, "gap_is_direct": true, "least_direct_gap_eV": 2.06, "density_g_per_cm3": 5.52, "volume_Å3_per_atom": 19.2, "magnetic_order": "none", "formation_energy_with_spin_orbit_eV_per_atom": -1.494, "band_gap_with_spin_orbit_eV": 2.05, "least_direct_gap_with_spin_orbit_eV": 2.05, "dimensions_of_bonding": 3, "is_polar": false, "nearest_neighbours_Å": {"As–F": 1.74, "Ag–I": 2.67}, "neighbours": {"Ag1": "2 I at 2.67 Å and 4 F at 2.82 Å", "Ag2": "4 I (2 at 2.71 and 2 at 3.42 Å) and 4 F (2 at 2.90 and 2 at 2.93 Å)", "As": "6 F (2 at 1.74 and 4 at 1.75 Å) [AsF₆ octahedron]", "I": "5 Ag (1 at 2.67, 2 at 2.71 and 2 at 3.42 Å)", "F1": "1 As at 1.74 Å and 2 Ag at 2.90 Å", "F2": "1 As at 1.75 Å and 1 Ag at 2.82 Å (As–F–Ag 138°)"}, "shortest_distances_of_other_pairs_Å": {"Ag–Ag": 3.59}, "lowest_mixture_of_other_formulas": [{"formula": "AgAsF6", "space_group": "R-3", "share_of_atoms": 0.667, "formation_energy_eV_per_atom": -2.103, "structure_is_from": "Alexandria"}, {"formula": "AgI", "space_group": "P6_3mc", "share_of_atoms": 0.333, "formation_energy_eV_per_atom": -0.269, "structure_is_from": "the Materials Project"}], "energy_above_that_mixture_meV_per_atom": -9}, "notes_on_the_results": {"notes": ["Through its 2 I and 4 F, Ag1 shares edges with 4 Ag, and corners with 4 Ag (Ag–I–Ag 114°) and 4 As. Through its 4 I and 4 F, Ag2 shares faces with 2 Ag, edges with 4 Ag and 2 As, and corners with 6 Ag. Through its 6 F, As shares edges with 4 Ag, and corners with 4 Ag.", "The formation energy is relative to fcc Ag, grey As, solid I₂ and F₂ molecules.", "No moments survive from a start with parallel spins.", "The band gap is direct, at Γ."]}, "run_times": {"relaxation_and_ground_state": ["The learned potential PET-MAD, first guess at the structure, which DFT may not use (12 atoms): 21 s on 4 vCPUs (AMD EPYC).", "r²SCAN+rVV10 single point, 2 runs (12 atoms): 4 s (24 k-points) and 8 s (48 k-points, spin-polarised) on 4 vCPUs (AMD EPYC).", "r²SCAN+rVV10 relaxation, 2 runs (12 atoms): 6 s (192 k-points, 2 steps) and 14 s (48 k-points, 8 steps) on 16 vCPUs.", "r²SCAN+rVV10 single point with band energies (12 atoms, 48 k-points, bands at 104 k-points): 12 s on 16 vCPUs (Intel Xeon).", "r²SCAN+rVV10 single point with band energies (12 atoms, 48 k-points, bands at 5 k-points): 5 s on 4 vCPUs (AMD EPYC).", "r²SCAN+rVV10+SOC single point with band energies (12 atoms, 24 k-points, bands at 11 k-points): 6 s on 16 vCPUs (AMD EPYC).", "Together these used 13 vCPU-minutes."]}}